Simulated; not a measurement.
{"series": "Grain boundaries in Cu (fcc): twist on (111)", "what_changes": "the twist angle", "about": "These values are gathered from the members' own records, and the series may have further members that aren't given here. A pair of members is compared in the methods that have both. The methods disagree on it if two put it in opposite orders, each by more than any stated margin, and it's otherwise too close to tell if one is within that margin. Signs are counted likewise. A percentage is null where the mean size is within the margin. Agreement between methods doesn't show that they're right.", "quantities": [{"quantity": "the boundary's energy, in J/m²", "methods_and_checks": ["DFT at 0 K in the DFT code, on the lowest form that a search with potentials found, but for any that was set aside. r²SCAN relaxed it, and PBEsol and RPBE are single points, scaled to their own bulk volumes. The parted faces keep the boundary's repeat, with no larger reconstruction, and may keep part of the boundary. This sort missed its lab check, of clean boundaries in metals. The median of three of our higher-energy boundaries stood for a polycrystal. The energies were measured hot, and ours are at 0 K. Works of separation are unchecked."], "members": [{"member": "21.8°, Σ21 (111) twist boundary", "r²SCAN": 0.409, "PBEsol": 0.424, "RPBE": 0.332}, {"member": "27.8°, Σ13 (111) twist boundary", "r²SCAN": 0.412, "PBEsol": 0.427, "RPBE": 0.337}, {"member": "32.2°, Σ39 (111) twist boundary", "r²SCAN": 0.41, "PBEsol": 0.424, "RPBE": 0.336}, {"member": "38.2°, Σ7 (111) twist boundary", "r²SCAN": 0.41, "PBEsol": 0.423, "RPBE": 0.334}, {"member": "60.0°, Σ3 (111)[1-10] symmetric tilt boundary", "r²SCAN": 0.024, "PBEsol": 0.02, "RPBE": 0.019}], "agreement": {"margin": 0.02, "all methods": {"on_each_member's_sign": {"agree": 4, "disagree": 0, "too_close_to_tell": 1}, "on_each_pair's_order": {"agree": 4, "disagree": 0, "too_close_to_tell": 6}}, "PBEsol against r²SCAN": {"on_each_member's_sign": {"agree": 4, "disagree": 0, "too_close_to_tell": 1}, "on_each_pair's_order": {"agree": 4, "disagree": 0, "too_close_to_tell": 6}, "mean_difference": 0.0106, "mean_absolute_difference_as_percent_of_the_mean_size": 3.7, "mean_absolute_difference_in_changes_between_members_as_percent_of_their_mean_size": 5.1}, "RPBE against r²SCAN": {"on_each_member's_sign": {"agree": 4, "disagree": 0, "too_close_to_tell": 1}, "on_each_pair's_order": {"agree": 4, "disagree": 0, "too_close_to_tell": 6}, "mean_difference": -0.0614, "mean_absolute_difference_as_percent_of_the_mean_size": 18.4, "mean_absolute_difference_in_changes_between_members_as_percent_of_their_mean_size": 18.8}}}, {"quantity": "the work of separation, in J/m²", "methods_and_checks": ["DFT at 0 K in the DFT code, on the lowest form that a search with potentials found, but for any that was set aside. r²SCAN relaxed it, and PBEsol and RPBE are single points, scaled to their own bulk volumes. The parted faces keep the boundary's repeat, with no larger reconstruction, and may keep part of the boundary. This sort missed its lab check, of clean boundaries in metals. The median of three of our higher-energy boundaries stood for a polycrystal. The energies were measured hot, and ours are at 0 K. Works of separation are unchecked."], "members": [{"member": "21.8°, Σ21 (111) twist boundary", "r²SCAN": 2.76, "PBEsol": 2.9, "RPBE": 1.93}, {"member": "27.8°, Σ13 (111) twist boundary", "r²SCAN": 2.73, "PBEsol": 2.87, "RPBE": 1.91}, {"member": "32.2°, Σ39 (111) twist boundary", "r²SCAN": 2.74, "PBEsol": 2.87, "RPBE": 1.91}, {"member": "38.2°, Σ7 (111) twist boundary", "r²SCAN": 2.72, "PBEsol": 2.86, "RPBE": 1.9}, {"member": "60.0°, Σ3 (111)[1-10] symmetric tilt boundary", "r²SCAN": 3.15, "PBEsol": 3.3, "RPBE": 2.25}], "agreement": {"margin": 0.04, "all methods": {"on_each_member's_sign": {"agree": 5, "disagree": 0}, "on_each_pair's_order": {"agree": 4, "disagree": 0, "too_close_to_tell": 6}}, "PBEsol against r²SCAN": {"on_each_member's_sign": {"agree": 5, "disagree": 0}, "on_each_pair's_order": {"agree": 4, "disagree": 0, "too_close_to_tell": 6}, "mean_difference": 0.14, "mean_absolute_difference_as_percent_of_the_mean_size": 5.0, "mean_absolute_difference_in_changes_between_members_as_percent_of_their_mean_size": 4.5}, "RPBE against r²SCAN": {"on_each_member's_sign": {"agree": 5, "disagree": 0}, "on_each_pair's_order": {"agree": 4, "disagree": 0, "too_close_to_tell": 6}, "mean_difference": -0.84, "mean_absolute_difference_as_percent_of_the_mean_size": 29.8, "mean_absolute_difference_in_changes_between_members_as_percent_of_their_mean_size": 19.1}}}, {"quantity": "the excess volume, in Å³/Å²", "methods_and_checks": ["DFT at 0 K in the DFT code, on the lowest form that a search with potentials found, but for any that was set aside. r²SCAN relaxed it, and PBEsol and RPBE are single points, scaled to their own bulk volumes. The parted faces keep the boundary's repeat, with no larger reconstruction, and may keep part of the boundary. This sort missed its lab check, of clean boundaries in metals. The median of three of our higher-energy boundaries stood for a polycrystal. The energies were measured hot, and ours are at 0 K. Works of separation are unchecked."], "members": [{"member": "21.8°, Σ21 (111) twist boundary", "r²SCAN": 0.12}, {"member": "27.8°, Σ13 (111) twist boundary", "r²SCAN": 0.12}, {"member": "32.2°, Σ39 (111) twist boundary", "r²SCAN": 0.12}, {"member": "38.2°, Σ7 (111) twist boundary", "r²SCAN": 0.11}, {"member": "60.0°, Σ3 (111)[1-10] symmetric tilt boundary", "r²SCAN": 0.0}]}]}